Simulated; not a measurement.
{"formula": "InAsS4", "space_group": "I-4", "property": "point defect", "of": {"defect": "As on In's site"}, "method": {"name": "HSE06 supercell at one k-point, with the atoms held where r²SCAN+rVV10 left them after a search in PBEsol, and corrected for its size", "program": "VASP 6.6.1, with our DFT code for the band gap and the permittivities, and pydefect 0.10.1 for the correction"}, "notes": ["Charges from +2 to −2 were calculated, in a supercell of 48 atoms whose images lie 11.4 Å apart. There, at one mean-value k-point, away from Γ, VASP relaxed 17 defect structures with PBEsol, and then, with r²SCAN+rVV10, the best at each charge that the defect held. A relaxation stops, often at its first step in the second functional, once it is predicted to gain under 4 meV more in the first or 8 meV in the second, and that gain is counted. One that runs out of steps may have up to 50 meV left. The size correction (after Kumagai and Oba) uses a static permittivity of 8.3 to 10.5 by axis.", "Only the nearest neighbours are listed, so longer bonds may be left out.", "The remaining notes are on the crystal's structure and ground state.", "The gap in r²SCAN+rVV10 is typically 20 to 30% too narrow, by our tests."], "caution": "Some of these results are doubtful; see the notes after them.", "structure": {"cell": {"a": 5.703, "c": 9.33}, "sites": [["In", "2a", 0, 0, 0], ["As", "2c", 0, 0.5, 0.25], ["S", "8g", 0.2063, 0.2518, 0.3744]], "relaxed_in": "r²SCAN+rVV10", "starting_structure": "a calculated one from the Alexandria database"}, "values": {"host_band_gap_eV": 2.94, "stable_charges": [2, 0, -2], "further_charges_may_be_stable": true, "transition_levels": [{"charges": "+2/0", "above_valence_band_eV": 0.88, "below_conduction_band_eV": 2.05}, {"charges": "0/-2", "above_valence_band_eV": 2.55, "below_conduction_band_eV": 0.39}]}, "ground_state": {"method": "r²SCAN+rVV10", "program": "our DFT code", "energy_above_hull_meV_per_atom": 84, "magnetic_order": "none"}, "notes_on_the_results": {"notes": ["VASP then ran HSE06 on five of the defect's structures and on the perfect cell, with the atoms held. Those are the states that were stable in r²SCAN or might become so, and the hybrid hasn't tested any other charge. The valence-band top is the perfect cell's highest level, moved by r²SCAN's step from its k-point to the true top, and the gap of 2.9 eV is HSE06's by our DFT code.", "As the Fermi level rises through the gap, the defect's charge goes from +2 to 0, then −2. (+2/0) lies 0.88 eV above the valence-band top and 2.05 eV below the conduction-band bottom. It takes more than one electron at once, but there the charge +1 lies 0.01 eV higher, so near that a negative U isn't shown. (0/−2) lies 2.55 eV above the valence-band top and 0.39 eV below the conduction-band bottom. It takes more than one electron at once, but there the charge −1 lies 0.00 eV higher, so near that a negative U isn't shown.", "Counting from the valence-band top, the study from r²SCAN+rVV10's energies, in the same gap, has (+2/+1) at 0.78 eV; (+1/0) at 0.86 eV; (0/−1) at 2.39 eV; (−1/−2) at 2.51 eV.", "At a charge of +2, it has 4 S at 2.22 Å, where In had 4 S at 2.49 Å. At a charge of 0, it has 4 S at 2.33 to 2.56 Å, where In had 4 S at 2.49 Å, and lies 0.6 Å off the site. At a charge of −2, it has 4 S at 2.09 to 2.67 Å, where In had 4 S at 2.49 Å, and lies 0.8 Å off the site, and one S atom has moved 1.1 Å off its site.", "HSE06 often makes so wide a gap too narrow, by a few tenths of an eV or, in the widest, by over 2 eV, so levels may lie further from one edge or both than is given, and one just inside the true gap may be missed."], "on_the_method": {"known_error": "This sort of defect wasn't checked systematically, but donors' levels deeper than 0.1 eV were 0.3 eV from measured ones on average, and anion vacancies' 0.5 eV."}}, "run_times": {"this_property": ["Our DFT code, r²SCAN single point, 2 runs (6 atoms): 6 s (4×4×4 k-mesh) and 8 s (245 k-points) on 4 vCPUs.", "Our DFT code, r²SCAN single point with band energies, 2 runs (6 atoms, 4×4×4 k-mesh): 6 s (bands at 18 k-points) and 12 s (bands at 81 k-points) on 4 vCPUs (Intel Xeon 6975P-C).", "Our DFT code, HSE06 single point with band energies (6 atoms, 4×4×4 k-mesh, bands at 2 k-points): 19 s on 16 vCPUs (AMD EPYC).", "Our DFT code, r²SCAN single point with band energies (6 atoms, 5×5×5 k-mesh, bands at 4 k-points): 7 s on 4 vCPUs (AMD EPYC).", "Our DFT code, r²SCAN DFPT Γ-point phonons, permittivity and Born charges with their ground state (6 atoms, 5×5×5 k-mesh, further k-points of its own for the field's response): 26 s on 4 vCPUs (Intel Xeon 6975P-C).", "pydefect, finite-size charge corrections, 21 runs: 2 to 3 s each on 4 vCPUs (AMD EPYC), summing to 51 s.", "Its runs, timed or not, include those on the perfect crystal, and the semilocal search for the defect's structures."]}}